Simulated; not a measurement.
{"property": "formation energy and charge levels of a defect in a 2D semiconductor or insulator", "host": "monolayer MoTe₂ (2H)", "formula": "MoTe2", "defect": "the atoms of SiH on a site of Te", "symbol": "SiH_Te", "series": ["Groups on a site of Te, in monolayer MoTe₂, with what is put in changing", "Monolayers with SiH on the site of an anion, with the host changing"], "method": "Plane-wave PAW DFT in our DFT code, on a free-standing monolayer that repeats only in its plane, with no symmetry and no vibrations. r²SCAN+rVV10 made 71 rough relaxations in a cell of 36 sites at one k-point, from different sites, remade bonds, random moves and net spins, and from the lowest neutral shapes among 120 relaxations in a learned potential. The search had no starts from the learned potential PET-MAD. In 3,051 other cases its starts gave a neutral form over 0.1 eV (4% of a typical gap) below the other first starts' in 1.0%, and such a form of another defect in 2.4%. That test covered only neutral states. r²SCAN+rVV10 relaxed the lowest few at each charge in the main cell of 108 sites at Γ, and HSE06, which has no dispersion here, relaxed the lowest few of those, and each charge's shape at the next. r²SCAN+rVV10 also tried HSE06's lowest. rev-vdW-DF2 relaxed only r²SCAN+rVV10's lowest, or failing that HSE06's. Each of these three functionals has its own lattice, which is held. Forces were brought under 0.025 eV/Å. The charges from −2 to +2 were tried. The screened hybrid is a single point on HSE06's structure. It is r²SCAN with a share of exact exchange that follows the sheet's calculated screening, from 5% at short range to 100% at long range. Spin–orbit coupling is only in the values that name it, which are single points with any moment along the normal. Each listed charge's lowest state in the main cell was tested by our DFT code's search for lower electronic states. A charged cell is corrected to a lone defect by our own form of the dielectric-slab correction (after Komsa and others, Phys. Rev. X 4, 031044), with r²SCAN+rVV10's static polarisabilities and the far atoms' potentials.", "lab_check_and_known_error": "This kind missed its lab check for levels, sites and ionisation energies, and passed it for the type of doping. The levels were measured by tunnelling in Mo and W dichalcogenides on substrates, while these sheets are free, and are themselves uncertain by 0.1 to 0.35 eV. With spin–orbit shifts added, HSE06's one-electron levels missed 21 measured depths by 0.30 eV on average (14% of the gap, against a mark of 10%), mostly by being shallower, and ordered 87% of clearly different pairs rightly. Its charge transition levels missed 12 by 0.29 eV (15%), the screened hybrid's by 0.27 (14%), and both ordered only 55% rightly. HSE06 had the measured type of doping in 24 of 26 cases, and the site, shape or spin in 10 of 14, some of them measured on thicker crystals, and two hosts' ionisation energies missed by 3% on average. Before doubtful measurements were set aside those were 25 of 29, 10 of 15 and, for three hosts, 6%. No formation energy was checked against a measurement. In r²SCAN+rVV10, and mostly in Mo and W dichalcogenides, a cell about twice as large moved formation energies and levels by 0.02 eV on average (under 1% of the mean energy or gap), though a shallow carrier's can move by 0.2. In that functional VASP repeated 49 formation energies to 0.02 eV on average (0.7% of their mean size), and 99 levels to under 0.01 eV (0.3% of the gap). In 59 cases from across this kind, a search with three times the starts found an HSE06 state that was over 0.1 eV lower (4% of a typical gap) at 10 of 195 charges, by up to 0.85 eV, though at none in a Mo or W dichalcogenide.", "definitions": "A defect counts as named while its guests stay near their sites and no other atom leaves its own by most of a bond. Other defects of the same atoms, such as swaps, weren't searched in full. Charge transition levels are thermodynamic, between the lowest shapes and spins found at each charge, and include the weakly screened energy of charging a sheet in vacuum. Of the band gaps, only the screened hybrid's and G₀W₀'s have that energy too, so a level just beyond another method's edge (a negative depth) can be inside a free sheet's gap. The screened hybrid's depths can be a few tenths of an eV too large, as its gap is mostly wider than G₀W₀'s and lacks spin–orbit coupling. A substrate or a dielectric would narrow the gap, and make donors and acceptors shallower. A carrier spreads over the cell if its mean weight on the outer half of the atoms is over 60% of that on all. A charge that is only such a carrier isn't counted, and a method that doesn't hold a charge has no value for its levels. A defect that is positive at mid-gap acts as a donor, and one that is negative as an acceptor, while a neutral one may still be a deep trap. There two charges are given where a level lies within 0.1 eV, and a neutral defect's spread carrier counts as given up. The screening length is 2π times the in-plane polarisability. One-electron levels are Kohn–Sham eigenvalues above that method's valence band, aligned by the far atoms with no charge correction. They're among the ten bands on either side of the last filled one, less those that spread over the cell. Without spin or spin–orbit coupling each holds two electrons. HSE06's solid reservoirs have r²SCAN+rVV10's cells, which are scaled to its own minimum unless they hold layers, chains or molecules. In a limit that is rich in one of the host's elements, the monolayer sets the other's, and no further compound is considered. A method in which the monolayer is unstable against its elements has no such limits. Heights count from the bent sheet, and nearest atoms are in Å from the defect's middle, with z along the normal. Moments are Hirshfeld's. A small v is a vacancy.", "notes": ["At the charge +2, r²SCAN+rVV10 didn't hold a further hole at the defect.", "In r²SCAN+rVV10 the level to the charge -2 lies well inside the conduction band, and isn't listed.", "In the screened hybrid the charge +1 is stable over less than 0.15 eV, which is within the method's error."], "host_values": {"lattice_constants_Å": {"HSE06": [3.512], "r²SCAN+rVV10": [3.54], "rev-vdW-DF2": [3.538]}, "bonds_in_HSE06_Å": {"Mo–Te": [2.7]}, "band_gap_eV": {"HSE06": 1.57, "screened hybrid": 1.9, "r²SCAN+rVV10": 1.17, "rev-vdW-DF2": 1.11, "r²SCAN+rVV10 with spin–orbit coupling": 1.04, "G₀W₀ from r²SCAN, on HSE06's structure": 1.67}, "valence_band_from_the_vacuum_eV": {"HSE06": -5.22, "screened hybrid": -5.4, "r²SCAN+rVV10": -5.08, "rev-vdW-DF2": -5.08, "r²SCAN+rVV10 with spin–orbit coupling": -4.95}, "static_screening_length_in_r²SCAN+rVV10_Å": 67.6, "carriers_trapped_by_the_perfect_sheet": {"about": "In the same cells and methods, the sheet with no defect was searched for a pair of holes or of electrons that traps itself, from joined atoms and broken bonds, and in HSE06 for a single carrier, from a few distortions. A positive depth means that they are lower trapped than in the band, and a negative one that the state is metastable. No barrier to trapping was calculated, and none of this was checked against a measurement.", "states": [{"carriers": "an electron", "structure_in_HSE06": "No bond is made or broken. The largest moment is 0.78 μB, on Mo.", "transition": "(0/-1)", "below_the_conduction_band_eV": {"HSE06": -0.06, "screened hybrid": 0.02}}, {"carriers": "two electrons", "structure_in_HSE06": "No bond is made or broken. The largest moment is 0.80 μB, on Mo.", "transition": "(0/-2)", "below_the_conduction_band_eV": {"HSE06": -0.33, "screened hybrid": -0.24}}]}, "formation_energy_eV_per_formula_unit": {"HSE06": -1.0, "r²SCAN+rVV10": -0.66, "rev-vdW-DF2": -0.53}}, "formation_energy_when_neutral_eV": {"from diamond-structure Si, H₂ gas and solid Te (P3_121)": {"HSE06": 1.18, "r²SCAN+rVV10": 1.15, "rev-vdW-DF2": 1.08}, "on the two limits": "They are lower bounds, since a guest's own compounds with the host's elements may form first, which can raise them by several eV.", "Mo-rich, with Si from diamond-structure Si and H from H₂ gas": {"HSE06": 0.68, "r²SCAN+rVV10": 0.82, "rev-vdW-DF2": 0.81}, "Te-rich, with Si from diamond-structure Si and H from H₂ gas": {"HSE06": 1.18, "r²SCAN+rVV10": 1.15, "rev-vdW-DF2": 1.08}}, "charge_with_the_Fermi_level_at_mid_gap": {"HSE06": "-1", "screened hybrid": "-1", "r²SCAN+rVV10": "-1", "rev-vdW-DF2": "-1"}, "charges_stable_within_the_gap": {"HSE06": [0, -1], "screened hybrid": [1, 0, -1]}, "charge_transition_levels": [{"transition": "(+1/0)", "from_the_vacuum_eV": {"HSE06": -5.32, "screened hybrid": -5.28, "r²SCAN+rVV10": -5.29, "rev-vdW-DF2": -5.27, "r²SCAN+rVV10 with spin–orbit coupling": -5.22}, "above_the_valence_band_eV": {"HSE06": -0.1, "screened hybrid": 0.12, "r²SCAN+rVV10": -0.22, "rev-vdW-DF2": -0.19, "r²SCAN+rVV10 with spin–orbit coupling": -0.27}, "below_the_conduction_band_eV": {"HSE06": 1.67, "screened hybrid": 1.79, "r²SCAN+rVV10": 1.39, "rev-vdW-DF2": 1.3, "r²SCAN+rVV10 with spin–orbit coupling": 1.31}}, {"transition": "(0/-1)", "from_the_vacuum_eV": {"HSE06": -4.69, "screened hybrid": -4.65, "r²SCAN+rVV10": -4.68, "rev-vdW-DF2": -4.71, "r²SCAN+rVV10 with spin–orbit coupling": -4.64}, "above_the_valence_band_eV": {"HSE06": 0.53, "screened hybrid": 0.75, "r²SCAN+rVV10": 0.39, "rev-vdW-DF2": 0.37, "r²SCAN+rVV10 with spin–orbit coupling": 0.31}, "below_the_conduction_band_eV": {"HSE06": 1.04, "screened hybrid": 1.15, "r²SCAN+rVV10": 0.78, "rev-vdW-DF2": 0.74, "r²SCAN+rVV10 with spin–orbit coupling": 0.73}}], "agreement_of_the_methods": "HSE06, r²SCAN+rVV10 and rev-vdW-DF2 agree on the sign of the formation energy from the elements, and span 0.10 eV, or 8% of the largest. HSE06, screened hybrid, r²SCAN+rVV10 and rev-vdW-DF2 agree on its charge at mid-gap. From the vacuum, the 4 functionals' (+1/0) levels span 0.05 eV, or 3% of HSE06's gap. From the vacuum, the 4 functionals' (0/-1) levels span 0.06 eV, or 4% of HSE06's gap.", "states": [{"charge": 1, "method": "HSE06", "net_spin_μB": 0, "structure": "One Si lies 0.32 Å inwards and 0.05 Å sideways from a site of Te, with 1 H at 1.49 Å and 3 Mo at 2.45 and 2.51 (×2) Å. One H lies 1.17 Å outwards from a site of Te, with 1 Si at 1.49 Å.", "Bader_charges_e": ["Si +0.67", "H -0.67"], "one_electron_levels_in_the_gap_eV": {"HSE06": ["0.44: empty, 57% on Mo, 36% on Te, 6% on Si"], "r²SCAN+rVV10 with spin–orbit coupling": ["0.08 (×2): empty"]}, "charge_correction_eV": 0.63, "nearest_atoms": ["Si 0.02 0.01 1.40", "H -0.02 -0.01 2.89", "Mo 1.69 0.98 -0.10", "Mo -0.18 -1.98 -0.11", "Mo -1.81 0.83 -0.11", "Te -0.03 -0.02 -1.94", "Te -1.74 2.92 1.68", "Te 1.66 -2.97 1.68", "Te 3.43 0.00 1.74", "Te 1.71 2.97 1.74", "Te -3.47 -0.04 1.79", "Te -1.77 -2.98 1.79"]}, {"charge": 0, "method": "HSE06", "net_spin_μB": 1, "structure": "One Si lies 0.36 Å inwards from a site of Te, with 1 H at 1.50 Å and 3 Mo at 2.46 and 2.50 (×2) Å. One H lies 1.13 Å outwards from a site of Te, with 1 Si at 1.50 Å.", "largest_moments_μB": ["Mo 0.34", "Mo 0.34", "Mo -0.08", "Mo -0.08", "Mo 0.07", "Mo 0.07", "Mo -0.06"], "Bader_charges_e": ["Si +0.68", "H -0.68"], "one_electron_levels_in_the_gap_eV": {"HSE06": ["0.54: down, empty, 61% on Mo, 31% on Te, 8% on Si"], "r²SCAN+rVV10 with spin–orbit coupling": ["0.13: empty"]}, "nearest_atoms": ["Si 0.00 -0.01 1.36", "H 0.00 0.01 2.85", "Mo 0.00 -1.99 -0.10", "Mo -1.70 1.08 -0.12", "Mo 1.70 1.08 -0.12", "Te 0.00 0.02 -1.92", "Te 3.42 0.02 1.70", "Te -3.42 0.02 1.70", "Te -1.71 3.00 1.75", "Te 1.71 3.00 1.75", "Te 1.71 -2.98 1.74", "Te -1.71 -2.98 1.74"]}, {"charge": -1, "method": "HSE06", "net_spin_μB": 0, "structure": "One Si lies 0.41 Å inwards from a site of Te, with 1 H at 1.50 Å and 3 Mo at 2.48 Å. One H lies 1.09 Å outwards from a site of Te, with 1 Si at 1.50 Å.", "Bader_charges_e": ["Si +0.70", "H -0.69"], "one_electron_levels_in_the_gap_eV": {"HSE06": [], "r²SCAN+rVV10 with spin–orbit coupling": []}, "charge_correction_eV": 0.65, "nearest_atoms": ["Si 0.00 0.00 1.32", "H 0.00 0.00 2.82", "Mo 0.00 -2.02 -0.12", "Mo -1.76 1.01 -0.12", "Mo 1.75 1.01 -0.12", "Te 0.00 0.00 -1.91", "Te -1.72 2.98 1.73", "Te 1.72 -2.97 1.73", "Te -1.72 -2.97 1.72", "Te 3.44 0.00 1.73", "Te 1.72 2.98 1.72", "Te -3.44 0.00 1.73"]}], "lowest_neutral_shapes_of_the_search": [{"method": "r²SCAN+rVV10, roughly, in the small cell", "above_the_lowest_eV": 0.0, "net_spin_μB": 1, "structure": "One Si lies 0.38 Å inwards from a site of Te, with 1 H at 1.50 Å and 3 Mo at 2.47 and 2.51 (×2) Å. One H lies 1.12 Å outwards from a site of Te, with 1 Si at 1.50 Å."}, {"method": "r²SCAN+rVV10, roughly, in the small cell", "above_the_lowest_eV": 0.81, "net_spin_μB": 1, "structure": "One Si lies 0.43 Å inwards and 0.28 Å sideways from a site of Te, with 1 H at 1.61 Å and 3 Mo at 2.43 (×2) and 2.63 Å. One H lies 0.05 Å inwards and 1.28 Å sideways from a site of Te, with 1 Si at 1.61 Å and 1 Mo at 1.82 Å."}, {"method": "r²SCAN+rVV10, roughly, in the small cell", "above_the_lowest_eV": 1.08, "net_spin_μB": 1, "structure": "One Si lies 0.90 Å inwards and 0.40 Å sideways from a site of Te, with 1 H at 1.66 Å, 3 Mo at 2.38 (×2) and 2.69 Å and 1 Te at 2.58 Å. One H lies 0.28 Å inwards and 1.13 Å sideways from a site of Te, with 1 Si at 1.66 Å and 1 Mo at 1.78 Å."}], "run_times": ["r²SCAN+rVV10 single point in our DFT code (36 atoms): 14 s on 4 vCPUs (AMD EPYC).", "r²SCAN+rVV10 rough relaxations of the search, up to eight in turn, in our DFT code, 14 runs (37 atoms): 140 to 2,195 s each on 4 vCPUs (AMD EPYC 9755).", "relaxations with a learned potential, and not DFT (37 atoms): 5 s on one shared H100.", "r²SCAN+rVV10 single point in our DFT code, 5 runs (108 to 109 atoms): 46 to 356 s each on 16 vCPUs (AMD EPYC, AMD EPYC 9755).", "r²SCAN+rVV10 relaxation in our DFT code, 9 runs (109 atoms): 184 to 1,178 s each on 16 vCPUs (AMD EPYC 9755, Intel Xeon 6975P-C).", "HSE06 single point in our DFT code (108 atoms): 408 s on 16 vCPUs (AMD EPYC).", "HSE06 relaxation in our DFT code, 5 runs (109 atoms): 15 to 38 s each on one H100.", "HSE06 search for a lower electronic state in our DFT code, 3 runs (109 atoms): 84 to 95 s each on one H100.", "r²SCAN+rVV10 search for a lower electronic state in our DFT code, in which at least one calculation stopped for want of memory (109 atoms): 515 s on 16 vCPUs (AMD EPYC 9755).", "r²SCAN+rVV10 search for a lower electronic state in our DFT code (109 atoms): 31 s on one H100.", "screened hybrid single point in our DFT code (108 atoms): 43 s on one H200.", "screened hybrid single point with a search for a lower electronic state in our DFT code, 3 runs (109 atoms): 65 to 173 s each on one H100.", "rev-vdW-DF2 single point in our DFT code (108 atoms): 52 s on 16 vCPUs (AMD EPYC).", "rev-vdW-DF2 relaxation with a search for a lower electronic state in our DFT code, 3 runs (109 atoms): 227 to 787 s each on 16 vCPUs (AMD EPYC 9755).", "r²SCAN+rVV10 spin–orbit single point in our DFT code (108 atoms): 17 s on one H100.", "r²SCAN+rVV10 spin–orbit single point with a search for a lower electronic state in our DFT code, 3 runs (109 atoms): 29 to 68 s each on one H100.", "r²SCAN+rVV10 search for a lower electronic state in our DFT code, 2 runs (109 atoms): 1,017 to 1,242 s each on 16 vCPUs (AMD EPYC 9755)."]}